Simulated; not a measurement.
{"formula": "MnSc2NpO8", "space_group": "Cmmm", "property": "relaxed structure and formation energy", "method": {"name": "r²SCAN", "program": "dft", "known_error": "On compounds of Pa to Cm in our tests, with or without rVV10, it missed over 50 measured formation enthalpies by 0.07 to 0.08 eV per atom and 147 volumes by 2.2% on average."}, "notes": ["A learned potential took the relaxation's first steps, and DFT finished it. No distortion of lower symmetry was looked for, except any that an order of spins or orbitals brings, so the crystal may be unstable against one.", "The values with spin–orbit coupling rest on a further run, with no atom moved and the spins started along c. All the others leave it out. With Pa to Cm we haven't tested the coupling's effect on the formation energy against measurement, and it can differ much between functionals and between programs.", "The hull is built from a list of measured and predicted phases of these elements, in the same method. Most of those were relaxed by a learned potential and then loosely by DFT, which in a few left the potential's cell as it was.", "In our tests the cohesive energies of 22 transition metals missed by 0.4 eV per atom on average, and a compound carries its elements' errors in proportion.", "In our tests the cohesive energies of Th to Cm missed by up to 1 eV per atom.", "A label such as O1 counts that element's sites, in the structure's order.", "Our list of phases has no other structure of this formula, so none was compared.", "A partly filled 5f shell has several states in r²SCAN, and a calculation can end in one that is up to 0.1 eV per atom above the lowest, with another gap and another ranking of the magnetic orders.", "The moments on neptunium are the spins alone, without the orbital moment, which opposes the spin and is usually as large or larger. The real moments on neptunium, and their order, may be quite different, or they may vanish.", "Neptunium has no stable isotope, so this crystal is radioactive.", "Its gap is called direct or indirect in the zone of the magnetic cell, which is twice as large as the crystal's primitive cell and folds its bands. r²SCAN puts the filled 5f levels of neptunium too high and the empty ones too low, so the real gap may be much wider than r²SCAN's, as it was by 1.5 to 2 eV in our tests of three dioxides.", "r²SCAN can choose the wrong magnetic order, or give one to a crystal that really has none."], "values": {"formation_energy_eV_per_atom": -3.069, "energy_above_hull_meV_per_atom": 60, "cohesive_energy_eV_per_atom": 6.27, "band_gap_eV": 1.53, "gap_is_direct": false, "least_direct_gap_eV": 1.61, "density_g_per_cm3": 5.99, "volume_Å3_per_atom": 11.79, "magnetic_order": "antiferromagnetic", "kind_of_order_is_decided_in_this_method": true, "net_moment_μB_per_formula_unit": 0.0, "formation_energy_with_spin_orbit_eV_per_atom": -3.095, "band_gap_with_spin_orbit_eV": 1.43, "dimensions_of_bonding": 3, "is_polar": false, "nearest_neighbours_Å": {"Mn–O": 1.89, "Np–O": 2.0, "Sc–O": 2.03}, "neighbours": {"Mn": "6 O (2 at 1.89 and 4 at 1.94 Å) [MnO₆ octahedron, angles 81 to 99°]", "Sc": "6 O (2 at 2.03, 2 at 2.13 and 2 at 2.15 Å) [ScO₆ octahedron, angles 75 to 99°]", "Np": "6 O (2 at 2.00 and 4 at 2.10 Å) [NpO₆ octahedron, angles 74 to 106°]", "O1": "1 Mn at 1.89 Å and 2 Sc at 2.03 Å", "O2": "1 Np at 2.00 Å and 2 Sc at 2.13 Å", "O3": "1 Mn at 1.94 Å, 1 Np at 2.10 Å and 1 Sc at 2.15 Å"}, "shortest_distances_of_other_pairs_Å": {"Sc–Sc": 2.93, "Mn–Np": 3.15, "Mn–Sc": 3.6, "Sc–Np": 3.7}, "lowest_mixture_of_other_formulas": [{"formula": "Sc2NpO6", "space_group": "P4_2/mnm", "share_of_atoms": 0.75, "formation_energy_eV_per_atom": -3.502, "structure_is_from": "Alexandria"}, {"formula": "MnO2", "space_group": "P4_2/mnm", "share_of_atoms": 0.25, "formation_energy_eV_per_atom": -2.008, "structure_is_from": "the Materials Project"}], "energy_above_that_mixture_meV_per_atom": 60}, "structure": {"cell": {"a": 6.586, "b": 6.815, "c": 6.303}, "sites": [["Mn", "2a", 0, 0, 0], ["Sc", "4l", 0, 0.5, 0.2322], ["Np", "2d", 0, 0, 0.5], ["O", "4g", 0.2864, 0, 0], ["O", "4h", 0.3035, 0, 0.5], ["O", "8n", 0, 0.1851, 0.2336]], "relaxed_in": "r²SCAN", "before_relaxation": {"source": "a calculated one from the Alexandria database", "space_group": "Cmmm", "cell": {"a": 6.631, "b": 6.96, "c": 6.495}, "sites": [["Mn", "2a", 0, 0, 0], ["Sc", "4l", 0, 0.5, 0.2345], ["Np", "2d", 0, 0, 0.5], ["O", "4g", 0.2919, 0, 0], ["O", "4h", 0.3021, 0, 0.5], ["O", "8n", 0, 0.1909, 0.2619]]}}, "notes_on_the_results": {"notes": ["Through its 6 O, Mn shares edges with 2 Np, and corners with 8 Sc. Through its 6 O, Sc shares edges with 2 Sc, and corners with 4 Mn and 4 Np. Through its 6 O, Np shares edges with 2 Mn, and corners with 8 Sc.", "The formation energy is relative to antiferromagnetic δ-Mn (lower in r²SCAN than its usual form), hcp Sc (ferromagnetic in r²SCAN, unlike the real metal; the moments lower that metal by about 40 meV per Sc atom), α-Np and O₂ molecules."]}, "run_times": {"relaxation_and_ground_state": ["The learned potential PET-OMat, first guess at the structure, which DFT may not use (12 atoms): 9 s on 4 vCPUs (Intel Xeon).", "r²SCAN single point, 13 runs: from 10 s (12 atoms, 72 k-points, spin-polarised, light settings) to 45 s (24 atoms, 32 k-points, spin-polarised, light settings) on 4 vCPUs, summing to 5.1 min.", "r²SCAN single point, 10 runs (spin-polarised): from 11 s (12 atoms, 72 k-points, light settings) to 41 s (24 atoms, 128 k-points) on 16 vCPUs (Intel Xeon), summing to 4.6 min.", "r²SCAN relaxation (12 atoms, 144 k-points, spin-polarised, 9 steps): 75 s on 16 vCPUs (Intel Xeon).", "r²SCAN single point with band energies, 3 runs (24 atoms, spin-polarised): from 23 s (24 k-points, bands at 14 k-points) to 46 s (128 k-points, bands at 103 k-points) on 16 vCPUs (Intel Xeon), summing to 1.7 min.", "r²SCAN+SOC single point with band energies (24 atoms, 24 k-points, bands at 14 k-points): 2.6 min on 16 vCPUs (Intel Xeon).", "Together these used 3.1 vCPU-hours."]}}